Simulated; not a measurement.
{"formula": "LaPtCl", "space_group": "R-3m", "property": "refractive index and optical absorption", "method": {"name": "r²SCAN+rVV10 by independent particles, moved to HSE06's gap, without excitons, local fields, phonons or spin–orbit coupling", "program": "dft", "known_error": "In our tests on 54 crystals with direct gaps over 1.2 eV, it missed the refractive index measured below the gap by 3% on average, while Abbe numbers were about a quarter too high, and absorption near the edge was often only half the measured."}, "notes": ["Local fields would lower the index and the absorption most for light polarised perpendicular to its layers. In our tests on four layered semiconductors, that index less the one within the layers was 0.2 to 0.6 too high, so a large birefringence may be half the real one, and a small one many times too small or of the wrong sign. If p, d or f levels of Pt form a band edge, spin–orbit coupling mixes them, which can brighten a weak or forbidden transition, though not one that parity forbids. r²SCAN+rVV10 misplaces the f levels of La, so the transitions from or to them are unreliable.", "The onsets share the error of HSE06's gap. We have no test on such crystals, and in our tests on nine compounds of Pd, Pt or Ir without moments, none an oxide, fluoride or chloride, HSE06 missed the measured gap by 0.3 eV on average, either way.", "Coordinates of k are in the reciprocal axes of the conventional cell.", "The remaining notes are on the crystal's structure and ground state.", "In our tests on compounds of Rh, Ir, Pd, Pt or Au with oxygen or a halogen, the gap in r²SCAN+rVV10 was typically 30 to 50% narrower than HSE06's, which may itself be too wide."], "caution": "Some of these results are doubtful; see the notes after them.", "values": {"refractive_index_at_long_wavelengths": 3.45, "electronic_permittivity": 11.9, "refractive_index_at_589_nm": 3.94, "refractive_index_at_589_nm_by_polarisation": {"across c": 4.35, "along c": 3.26}, "birefringence_at_long_wavelengths": 0.957, "birefringence_at_589_nm": 1.081, "abbe_number": null, "onset_of_direct_absorption_at_1_per_μm_eV": 1.78, "onset_above_band_gap_eV": 0.37, "onset_of_direct_absorption_at_10_per_μm_eV": 1.78, "direct_absorption_at_589_nm_per_μm": 45, "efficiency_of_an_ideal_solar_cell_0.5_μm_thick_by_direct_absorption_percent": 20.6}, "structure": {"cell": {"a": 4.32, "c": 29.633}, "sites": [["La", "6c", 0, 0, 0.0693], ["Pt", "6c", 0, 0, 0.3501], ["Cl", "6c", 0, 0, 0.2091]], "relaxed_in": "r²SCAN+rVV10", "starting_structure": "a calculated one from the Alexandria database"}, "ground_state": {"method": "r²SCAN+rVV10", "program": "dft", "energy_above_hull_meV_per_atom": 67, "magnetic_order": "none"}, "notes_on_the_results": {"notes": ["Every transition is moved up by 0.24 eV, which makes the least direct gap 1.78 eV, as in HSE06. The band gap in HSE06 is 1.41 eV, and without phonons nothing is absorbed between the two.", "The transition across r²SCAN+rVV10's least direct gap, at a point near k = (0, 0.4, 0.67), is weak: its Kane energy 2|p|²/m is 0.41 eV, as a mean over polarisations (0.51 across c and 0.22 along c). The first transition at that point whose mean Kane energy is 1 eV or more lies 0.47 eV higher. But absorption is strong just above that gap, so the transition across the least direct gap doesn't describe the edge.", "Up to 9 eV, the mean ε₂, smoothed by 0.1 eV, has 5 peaks, of which the lowest in energy and the most prominent are 23 at 2.0 eV, 8.5 at 3.6 eV, 7.5 at 4.2 eV and 5.9 at 6.3 eV.", "Light of 589 nm lies above the direct gap, so the index there is the real part of a complex one, which we haven't tested and which can change fast with the wavelength. The mean index doesn't rise from 656 nm to 486, where it is 5.98 and 3.58, so it has no Abbe number.", "Sunlight (AM1.5G) offers 32.4 mA/cm² above the band gap of 1.41 eV, of which a film 500 nm thick on a mirror, with no reflection at its front, absorbs 20.2 by direct transitions. With only the radiative loss of a perfect absorber with that gap, a film's efficiency would be 20.6%. With so indirect a gap a real film also absorbs with a phonon's help, as silicon does, and could be far more efficient.", "Spin–orbit coupling, which is left out, narrows the least direct gap by 0.07 eV, and may move the onsets by as much."]}, "run_times": {"this_property": ["HSE06 single point with band energies (6 atoms, 100 k-points, bands at 4 k-points): 26 s on 16 vCPUs (Intel Xeon).", "r²SCAN+rVV10 single point with independent-particle optics (6 atoms, 121 k-points, 100 bands, k·p interpolation between the k-points): 41 s on 4 vCPUs (Intel Xeon).", "r²SCAN+rVV10 single point with independent-particle optics (6 atoms, 121 k-points, 1 k-point for the optics, 46 empty bands): 22 s on 4 vCPUs (Intel Xeon).", "Together these used 11 vCPU-minutes."]}}